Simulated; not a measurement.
{"property": "cleavage", "host": "ZrC", "host_structure": "rock-salt", "plane": "(2 1 0)", "series": ["The cleavage of rock-salt ZrC", "The cleavage of rock-salt crystals on (2 1 0)"], "definition": "The work of separation is the energy to part the crystal at a cut, per unit area, and so is the sum of the two new faces' energies. The rigid one moves the two sides apart with no atom relaxed, and the traction is its slope with the opening. The cut is the one with the lowest relaxed work that was found in the plane's own cell, and the lowest work also counts any wider cell that was searched. Griffith's toughness is the stress intensity at which a sharp mode-I crack on this plane releases the lowest work, by anisotropic elasticity in plane strain. It is given as a range over the directions of the crack's front. It leaves out lattice trapping and plastic flow, so a ductile metal's real toughness is far higher. The z axis is the plane's normal, so a slab's upper face is (2 1 0).", "method": "r²SCAN in VASP 6.6.1 (a patched build), on 30 atoms that are 15.8 Å thick, in a cell of 4.71 × 5.77 Å at 66°, with about 12.5 Å of vacuum once they're apart. The learned potential PET-MAD ranked 2 cuts of the plane's own cell, and searched the lowest for other forms, in 90 relaxations from shakes and bursts of heat. It searched 2 doubled cells likewise, for reconstructions and stepped cuts, in 724 more. r²SCAN then relaxed the starts that are listed, and every value and structure here is DFT's. No atom was added or removed, and a reconstruction of a longer period would be missed. Proposed forms in which a layer peels off were left out, since in a metastable crystal they begin another phase. So were clean faces on which the search's heat or hard shakes had put an atom on another element's site, or sunk one metal below another, which takes diffusion. The slab's middle, with 6 of its atoms, was held as in the crystal. The rest was relaxed on 32 k-points, and the energy is on 100 k-points, with Methfessel–Paxton smearing of 0.2 eV and, where its faces differ, a dipole correction. A relaxation had that only if the slab has a gap and its two vacuum levels differ by over 1 eV. The closed cell has the same points in the plane, and its cut was opened by lengthening its third vector, with fewer points along that as it opens, which can move the curve's tail by up to 3% of the work. All values are from plane waves to 600 eV and the PAW datasets Zr_sv_GW and C_GW_new. Stresses were corrected for the basis's Pulay stress. Moments, parallel on each face, were tried on any d elements among the atoms that lose bonds, and then also on any C or N that loses about three or more. A magnetic state is given if it's over 4 meV lower, so where moments are just setting in, a traction can be too high by a few per cent of the peak. PBEsol, RPBE and r²SCAN+rVV10 repeated the key energies, and the traction at r²SCAN's peak, as single points on its structures, strained to their own lattices, but for r²SCAN+rVV10, which is on r²SCAN's. The other functionals had the starting moments of r²SCAN's magnetic states, and tried no others. Bader's charges are from critic2. Neighbours are listed out to 2.87 Å, or to 1.22 times the nearest one's distance if that is more, and gaps are those on the k-mesh. There is no spin–orbit coupling, zero-point motion or temperature.", "known_errors": "The main method missed its check against published measurements, most of them taken from abstracts or at second hand: Griffith's toughness was off by 64% (1.3 MPa√m) at the median of 12 measured planes of metallic crystals, and too low in 9, as plastic flow adds to the real one, and the order was right in 60% of the pairs whose measurements differ by over 30%. The plane of lowest toughness was one that is seen to cleave most readily in 36 of 47 crystals. In a sample of planes, a finer k-mesh or a thicker slab moved the work by under 1%, but by 3% where a face reconstructs deeply. Single points in a second code, our DFT code, on the same structures gave most works within 2%, and all within about 4%. With dispersion a slab still attracts its images: twice the vacuum raised such functionals' works by up to 0.013 J/m², which is 3% of a layered crystal's. A harder search of the wider cells was then added wherever a wider form competes, except in metallic elements, but such a plane may have a still lower one. The traction is that of the cut of the lowest rigid work, and on the learned potential another cut's peak is over 10% lower in 4% of planes.", "rigid_work_of_separation_J_per_m2": {"r2SCAN": 6.1, "PBEsol": 6.25, "RPBE": 5.28, "r2SCAN+rVV10": 6.63}, "relaxed_work_of_separation_J_per_m2": {"r2SCAN": 5.1, "PBEsol": 5.39, "RPBE": 4.37, "r2SCAN+rVV10": 5.65}, "relaxed_work_of_separation_in_a_wider_cell_J_per_m2": {"r2SCAN": 4.75, "PBEsol": 5.05, "RPBE": 4.0, "r2SCAN+rVV10": 5.33}, "agreement_on_the_lowest_work": "The methods span 1.33 J/m², or 28% of their mean size.", "peak_traction_GPa": {"r2SCAN": 37.2, "PBEsol": 38.6, "RPBE": 33.4, "r2SCAN+rVV10": 38.5}, "agreement_on_the_traction": "The methods span 5.2 GPa, or 14% of their mean size.", "opening_at_the_peak_r2SCAN_ang": 0.6, "Griffith_toughness_r2SCAN_MPa_sqrt_m": [1.42, 1.43], "stiffness_along_the_normal_r2SCAN_GPa": 460, "cut": {"bonds_broken_in_the_cell": "6 Zr–C of 2.36 Å", "outermost_atoms": "1 Zr + 1 C on both faces", "gap_between_its_atomic_planes_ang": 1.05, "bonds_broken_per_nm2": 24.2, "rigid_work_per_broken_bond_r2SCAN_eV": 1.58}, "perfect_crystal_r2SCAN": {"space_group": "Fm-3m (225)", "conventional_cell_to_which_the_indices_refer": {"a_ang": 4.712}, "atoms": [{"element": "Zr", "neighbours_ang": "6 C at 2.356", "bader_charge_e": 1.98}, {"element": "C", "neighbours_ang": "6 Zr at 2.356", "bader_charge_e": -1.98}]}, "rigid_opening_r2SCAN": {"columns": ["opening_ang", "energy_J_per_m2", "traction_GPa"], "rows": ["0 | 0.0 | 0.02", "0.15 | 0.162 | 19.9", "0.3 | 0.55 | 30.8", "0.45 | 1.056 | 35.9", "0.6 | 1.607 | 37.2", "0.8 | 2.338 | 35.5", "1.05 | 3.168 | 30.7", "1.4 | 4.102 | 22.8", "1.9 | 4.996 | 13.5", "2.6 | 5.642 | 5.91", "3.6 | 5.977 | 1.69", "apart | 6.1 | –"]}, "starts_on_the_coarser_mesh_r2SCAN": [{"start": "the rigid cut", "work_J_per_m2": 5.1, "ended": "as the one given"}, {"start": "the rigid cut", "cut": {"bonds_broken_in_the_cell": "8 Zr–C of 2.36 Å", "outermost_atoms": "1 C on the upper face and 1 Zr on the lower", "shape": "it shares one atomic plane's atoms between the sides"}, "work_J_per_m2": 9.08}, {"start": "the potential's lowest", "cut": {"bonds_broken_in_the_cell": "8 Zr–C of 2.36 Å", "outermost_atoms": "1 C on the upper face and 1 Zr on the lower", "shape": "it shares one atomic plane's atoms between the sides"}, "work_J_per_m2": 5.92}, {"start": "a shake of the best", "work_J_per_m2": 5.1}, {"start": "the potential's lowest", "cells": 2, "cut": "another, which is stepped", "work_J_per_m2": 4.75, "ended": "as the one given"}, {"start": "the potential's lowest", "cells": 2, "cut": "another, which is stepped", "work_J_per_m2": 4.94}], "relaxed_slab_r2SCAN": {"work_function_eV": 3.62, "outermost_atoms_of_either_face": [{"element": "C", "depth_ang": 0.0, "moved_outwards_ang": -0.11, "moved_sideways_ang": 0.14, "neighbours_ang": "1 Zr at 2.169, 1 Zr at 2.268, 2 Zr at 2.356", "bader_charge_e": -1.8}, {"element": "Zr", "depth_ang": 0.01, "moved_outwards_ang": -0.12, "moved_sideways_ang": 0.14, "neighbours_ang": "1 C at 2.108, 1 C at 2.215, 2 C at 2.356", "bader_charge_e": 1.84}, {"element": "C", "depth_ang": 0.99, "moved_outwards_ang": -0.05, "moved_sideways_ang": 0.1, "neighbours_ang": "1 Zr at 2.108, 1 Zr at 2.310, 2 Zr at 2.357, 1 Zr at 2.368", "bader_charge_e": -1.87}, {"element": "Zr", "depth_ang": 1.06, "moved_outwards_ang": -0.11, "moved_sideways_ang": 0.07, "neighbours_ang": "1 C at 2.169, 1 C at 2.222, 1 C at 2.323, 2 C at 2.357", "bader_charge_e": 1.91}, {"element": "C", "depth_ang": 1.87, "moved_outwards_ang": 0.12, "moved_sideways_ang": 0.0, "neighbours_ang": "1 Zr at 2.215, 1 Zr at 2.323, 2 Zr at 2.356, 1 Zr at 2.448, 1 Zr at 2.484", "bader_charge_e": -2.01}], "structure": {"cell_ang": [[4.712, 0.0, 0.0], [2.356, 5.268, 0.0], [0.0, 0.0, 27.3]], "atoms_ang": ["Zr 0.000 -3.023 6.367", "C -2.356 7.518 6.358", "Zr 0.000 -6.393 7.415", "C -2.356 4.110 7.351", "Zr 0.000 -9.511 8.267", "C -2.356 1.049 8.232", "Zr 0.000 -12.637 9.459", "C -2.356 -2.095 9.414", "Zr 0.000 -15.808 10.482", "C -2.356 -5.276 10.455", "Zr 0.000 -18.981 11.506", "C -2.356 -8.445 11.499", "Zr 0.000 -22.127 12.572", "C -2.356 -11.590 12.572", "Zr 0.000 -25.288 13.626", "C -2.356 -14.751 13.626", "Zr 0.000 -28.449 14.679", "C -2.356 -17.912 14.679", "Zr 0.000 -31.594 15.745", "C -2.356 -21.057 15.752", "Zr 0.000 -34.767 16.769", "C -2.356 -24.226 16.796", "Zr 0.000 -37.938 17.792", "C -2.356 -27.407 17.837", "Zr 0.000 -41.064 18.984", "C -2.356 -30.552 19.019", "Zr 0.000 -44.182 19.836", "C -2.356 -33.613 19.900", "Zr 0.000 -47.552 20.884", "C -2.356 -37.021 20.893"]}}, "slab_in_the_wider_cell_r2SCAN": {"cell": "4.71 × 10.54 Å", "sort": "a stepped cut, which shares the atoms otherwise between the sides", "work_function_eV": 3.82, "outermost_atoms_of_either_face": [{"element": "Zr", "depth_ang": 0.0, "neighbours_ang": "1 C at 2.156, 1 C at 2.177, 2 C at 2.356", "bader_charge_e": 1.87}, {"element": "C", "depth_ang": 0.0, "neighbours_ang": "2 Zr at 2.212, 2 Zr at 2.356", "bader_charge_e": -1.82}, {"element": "C", "depth_ang": 0.9, "neighbours_ang": "1 Zr at 2.177, 1 Zr at 2.342, 2 Zr at 2.357, 1 Zr at 2.407", "bader_charge_e": -1.93}, {"element": "Zr", "depth_ang": 0.98, "neighbours_ang": "1 C at 2.215, 2 C at 2.296, 2 C at 2.357", "bader_charge_e": 1.96}, {"element": "C", "depth_ang": 1.87, "neighbours_ang": "1 Zr at 2.156, 1 Zr at 2.321, 2 Zr at 2.357, 1 Zr at 2.401", "bader_charge_e": -1.9}], "structure": {"cell_ang": [[4.712, 0.0, 0.0], [0.0, 10.536, 0.0], [0.0, 0.0, 29.4]], "atoms_ang": ["Zr -0.001 -2.997 6.417", "Zr 2.355 -45.362 21.960", "C -2.357 7.548 6.421", "C -0.001 -34.809 22.037", "Zr -0.001 -53.902 22.940", "Zr 2.355 -1.000 7.397", "C -2.357 -43.374 22.936", "C -0.001 9.520 7.320", "C -2.357 1.054 8.426", "C -0.001 6.467 8.286", "Zr -0.001 -9.513 8.471", "Zr 2.355 -4.051 8.358", "C -2.357 -2.089 9.417", "C -0.001 3.083 9.442", "Zr -0.001 -12.616 9.480", "Zr 2.355 -7.474 9.497", "C -2.357 -5.294 10.345", "C -0.001 0.002 10.466", "Zr -0.001 -15.836 10.350", "Zr 2.355 -10.546 10.509", "C -2.357 -8.409 11.515", "C -0.001 -3.162 11.508", "Zr -0.001 -18.953 11.554", "Zr 2.355 -13.706 11.527", "C -2.357 -11.594 12.574", "C -0.001 -6.312 12.567", "Zr -0.001 -22.130 12.594", "Zr 2.355 -16.849 12.582", "C -2.357 -14.752 13.625", "C -0.001 -9.483 13.625", "Zr -0.001 -25.288 13.625", "Zr 2.355 -20.020 13.625", "C -2.357 -17.913 14.678", "C -0.001 -12.644 14.678", "Zr -0.001 -28.449 14.678", "Zr 2.355 -23.181 14.678", "C -2.357 -21.074 15.732", "C -0.001 -15.805 15.732", "Zr -0.001 -31.610 15.732", "Zr 2.355 -26.342 15.732", "C -2.357 -24.231 16.782", "C -0.001 -18.977 16.790", "Zr -0.001 -34.768 16.763", "Zr 2.355 -29.513 16.775", "C -2.357 -27.416 17.842", "C -0.001 -22.127 17.849", "Zr -0.001 -37.946 17.802", "Zr 2.355 -32.656 17.829", "C -2.357 -30.532 19.012", "C -0.001 -25.291 18.890", "Zr -0.001 -41.063 19.007", "Zr 2.355 -35.816 18.848", "C -2.357 -33.736 19.940", "C -0.001 -28.372 19.915", "Zr -0.001 -44.283 19.877", "Zr 2.355 -38.888 19.859", "Zr -0.001 -47.385 20.885", "Zr 2.355 -42.311 20.999", "C -2.357 -36.879 20.931", "C -0.001 -31.755 21.070"]}}, "run_times": ["r²SCAN relaxation of the crystal, in VASP (2 atoms): 137 s on 16 vCPUs (AMD EPYC).", "a search of cuts and their faces on the learned potential PET-MAD (30 atoms): 355 s on 16 vCPUs (AMD EPYC).", "r²SCAN relaxation of a slab, in VASP, 7 runs (30 to 60 atoms): 1,160 to 6,355 s each on 32 vCPUs (AMD EPYC, Intel Xeon).", "r²SCAN trial of moments, in VASP, 2 runs (30 to 60 atoms): 1,282 to 6,226 s each on 32 vCPUs (AMD EPYC, Intel Xeon).", "r²SCAN relaxation of a slab, from a shake, in VASP (30 atoms): 2,288 s on 32 vCPUs (Intel Xeon).", "r²SCAN single point of a slab, in VASP, 6 runs (30 to 60 atoms): 308 to 3,514 s each on 32 vCPUs (AMD EPYC).", "r²SCAN single point of the closed cell, in VASP (30 atoms): 1,178 s on 32 vCPUs (AMD EPYC).", "r²SCAN single point of a partly opened cut, in VASP, 10 runs (30 atoms): 672 to 1,965 s each on 32 vCPUs (AMD EPYC).", "PBEsol relaxation of the crystal, in VASP (2 atoms): 30 s on 16 vCPUs (Intel Xeon).", "PBEsol single point of the closed cell, in VASP (30 atoms): 664 s on 32 vCPUs (AMD EPYC).", "PBEsol single point of a slab, in VASP, 4 runs (30 to 60 atoms): 528 to 2,566 s each on 32 vCPUs (AMD EPYC, Intel Xeon).", "PBEsol single point of a partly opened cut, in VASP (30 atoms): 688 s on 32 vCPUs (AMD EPYC).", "RPBE relaxation of the crystal, in VASP (2 atoms): 32 s on 16 vCPUs (AMD EPYC).", "RPBE single point of the closed cell, in VASP (30 atoms): 606 s on 32 vCPUs (AMD EPYC).", "RPBE single point of a slab, in VASP, 4 runs (30 to 60 atoms): 700 to 3,678 s each on 32 vCPUs (AMD EPYC).", "RPBE single point of a partly opened cut, in VASP (30 atoms): 982 s on 32 vCPUs (AMD EPYC).", "r²SCAN+rVV10 single point of the closed cell, in VASP (30 atoms): 1,134 s on 32 vCPUs (AMD EPYC).", "r²SCAN+rVV10 single point of a slab, in VASP, 4 runs (30 to 60 atoms): 1,215 to 4,617 s each on 32 vCPUs (AMD EPYC, Intel Xeon).", "r²SCAN+rVV10 single point of a partly opened cut, in VASP (30 atoms): 2,168 s on 32 vCPUs (AMD EPYC).", "a search of faces in a wider cell on the learned potential PET-MAD, 4 runs (60 atoms): 421 to 1,311 s each on 16 vCPUs (AMD EPYC, Intel Xeon).", "r²SCAN phonons and stiffness of the unstrained crystal, in VASP (32 atoms): 1,185 s on 32 vCPUs (Intel Xeon)."]}